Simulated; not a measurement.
{"step": "CH2CCCHCHC* → CHCCCHCHC* + H*", "face": "IrAl(110)", "about": "Part of a network of reactions for the thermal atomic layer deposition of IrAl on itself. The slab was cut from the crystal at rev-vdW-DF2's lattice (a = 3.006 Å), and is 6.5 Å thick, with its lowest 50% of atoms held and Al and Ir outermost. In rev-vdW-DF2 it had the lowest surface energy, by only 1 to 3%, of 8 endings of 5 low-index faces that aren't polar, each in its smallest cell, at chemical potentials midway between those of the film's equilibria with its two neighbouring solids. In rev-vdW-DF2's tests of this slab with Cl, CO and an adatom, a finer k-mesh than the energies' moved an energy of adsorption by up to 0.04 eV (2.2%), a wider cell (where the site was the same) by 0.02 eV (1.0%), and more held layers by 0.08 eV (4.1%), where the percentages are of those energies' mean size.", "method": "Plane-wave PAW DFT in our DFT code. rev-vdW-DF2 made the structures and vibrations, from starts that learned potentials proposed, and r²SCAN+rVV10, optB88-vdW and RPBE are single points on those structures. optB88-vdW is close kin to rev-vdW-DF2, so their agreement shows little, and RPBE has no dispersion, so it binds large fragments too weakly. A star marks what is adsorbed. Each fragment is alone in its cell on a clean face, where a film that grows is crowded and rough. Energies are electronic, with no zero-point energy unless they say so. The slab is Al32Ir32, with its lowest 32 atoms held, in a cell of 1.02 nm² by 22.5 Å, with a dipole correction. Its k-mesh is 2×2 shifted for structures and 3×3 for energies, which are extrapolated from a Gaussian smearing of 0.2 eV. Each energy had a search for lower electronic states. rev-vdW-DF2's also tested for a magnet, and the other methods have spin only where it found one. Wavenumbers are with the slab held still, so by the reduced mass the stretch of a bond to one of its atoms is too low, by up to about half where that atom is much the lighter. Reactants and products are each at their lowest found, and apart, from runs that aren't among those timed here. Atoms count as bonded within 1.22 times the sum of their covalent radii plus 0.1 Å, and hollows of different stacking aren't told apart.", "search": "The learned potential PET-MAD began 18 scans and 40 guesses with the bonds half made, and refined the lowest, which it also tried at 24 other places. Another learned potential climbed from 32 copies of the lowest tops. DFT tried 4 of the lowest paths, and a lower one may exist. Moves between sites and conformers are taken to be faster than the step. One calculator jumped between all these structures, which is the likely cause of any warning on its trajectory's energy.", "known_errors": ["Against 15 barriers of small molecules on Ru, Rh, Ir and NiAl, derived from measurements (three are those of functionals that match molecular beams, one of them RPBE), the mean absolute error was 0.41 eV (46% of the mean size) in rev-vdW-DF2, 0.50 (55%) in r²SCAN+rVV10, 0.35 (39%) in optB88-vdW and 0.16 (18%) in RPBE. On average rev-vdW-DF2 put the 7 from the gas 0.56 eV (77%) too low, the 5 splittings on the surface 0.29 eV (31%) too low and the 3 recombinations 0.28 eV (22%) too high. In rev-vdW-DF2, 29 differences between them of over 0.2 eV (0.87 on average) were 58% off, and 86% had the right sign. So rev-vdW-DF2 missed our pass mark (0.2 eV and 25%, with differences under 50% off and 85% right in sign). RPBE met it. Trends between faces are barely tested. No measured case had a halogen, a precursor or a large ligand, or was on Mo or a silicide.", "A random 162 steps were searched again on PET-MAD alone, about three times as hard and from another seed. In rev-vdW-DF2 its top was over 0.1 eV lower (about 14% of a typical barrier) in 24, and that much higher in 11. Only 10 of the lower ones were converged saddles that lead to the products, and those were at most 0.5 eV lower.", "As a test of the program alone, VASP made r²SCAN+rVV10 single points on the same structures for 1099 steps of smaller fragments without spin. Its barriers differed from our DFT code's by a mean 0.004 eV (0.6% of their mean size), and by at most 0.03."], "outcome": "The top is a saddle that was converged on DFT's forces, with a negative curvature along its mode. DFT relaxations from its two sides gave the structures before and after it. Those could stop at 0.05 eV/Å, so either may be a shelf and no true minimum.", "top_above_the_reactants_eV": {"rev-vdW-DF2": 1.25, "r²SCAN+rVV10": 1.28, "optB88-vdW": 1.32, "RPBE": 1.35, "range": "0.10 eV, 8% of their mean size (0.07 eV without RPBE)"}, "reaction_energy_eV": {"rev-vdW-DF2": 0.21, "r²SCAN+rVV10": 0.0, "optB88-vdW": 0.3, "RPBE": 0.24, "range": "0.30 eV, 160% of their mean size (0.30 eV without RPBE)", "signs": "too near zero to tell"}, "rates": {"about": "By transition-state theory, at kT/h over the highest in free energy of the top and the two sides, with no tunnelling, diffusion or count of equivalent paths. Where two fragments meet, a constant is per site, and is to be multiplied by both coverages. The adsorbate's atoms vibrate harmonically on a rigid slab, with imaginary modes and those under 50 cm⁻¹ raised to that, which understates the entropy of what is loosely bound.", "°C": [200, 300, 400], "forward": {"rev-vdW-DF2_zero_point_change_to_the_top_eV": -0.21, "rev-vdW-DF2_prefactor_over_the_top_at_300_°C_per_s": "7.6e+12", "log10_rate_constant_per_s": {"rev-vdW-DF2": [1.7, 3.7, 5.2], "r²SCAN+rVV10": [1.5, 3.5, 5.0], "optB88-vdW": [1.1, 3.2, 4.7], "RPBE": [0.7, 2.9, 4.5], "range": [1.0, 0.8, 0.7], "range_without_RPBE": [0.6, 0.5, 0.5]}}, "backward": {"rev-vdW-DF2_zero_point_change_to_the_top_eV": -0.05, "rev-vdW-DF2_prefactor_over_the_top_at_300_°C_per_s": "1.6e+12", "log10_rate_constant_per_s": {"rev-vdW-DF2": [1.7, 3.5, 4.8], "r²SCAN+rVV10": [-0.8, 1.4, 3.0], "optB88-vdW": [2.0, 3.8, 5.0], "RPBE": [1.0, 3.0, 4.3], "range": [2.8, 2.4, 2.0], "range_without_RPBE": [2.8, 2.4, 2.0]}}}, "in_rev-vdW-DF2": {"apart": {"CH2CCCHCHC*": "C to 1 Al and 2 Ir; C to 1 Ir (×2); C to 1 Al and 1 Ir", "CHCCCHCHC*": "C to 2 Al and 2 Ir; C to 1 Ir; C to 2 Al and 1 Ir (×2)", "H*": "H to 1 Ir"}, "along_the_path": {"before": {"eV_against_the_top_on_the_structures_mesh": -1.21, "parting_C8–H9_Å": 1.09, "bonded": "C to 1 Al and 2 Ir; C to 1 Al and 1 Ir; C to 1 Ir"}, "top": {"eV_against_the_top_on_the_structures_mesh": 0.0, "parting_C8–H9_Å": 1.48, "bonded": "C to 1 Al and 2 Ir; C to 1 Al and 1 Ir (×2); C to 1 Al; H to 1 Ir"}, "after": {"eV_against_the_top_on_the_structures_mesh": -0.88, "parting_C8–H9_Å": 2.93, "bonded": "C to 1 Al and 2 Ir; C to 1 Al and 1 Ir (×3); H to 1 Ir"}}, "at_the_top": {"bonds_to_the_slab_Å": {"C1–Ir(s)": [1.98, 2.1], "C1–Al(s)": [2.16], "C6–Ir(s)": [2.14], "C6–Al(s)": [2.26], "C7–Ir(s)": [2.04], "C7–Al(s)": [2.22], "C8–Al(s)": [2.02], "H9–Ir(s)": [1.78]}, "own_bonds_Å": {"C1–C2": 1.4, "C2–C4": 1.41, "C4–C6": 1.41, "C6–C7": 1.43, "C7–C8": 1.44}, "bader_charge_e": -1.99, "bader_charges_e": {"C1": -0.69, "C2": -0.04, "C4": -0.01, "C6": -0.37, "C7": -0.39, "C8": -0.6}, "work_function_eV": {"clean": 5.22, "with_it": 4.57}, "d_band_centre_of_the_bonded_atoms_when_clean_eV": -1.69, "largest_move_of_a_slab_atom_Å": 0.36, "wavenumbers_cm-1": "728i 101 223 253 267 362 382 410 450 465 494 498 628 686 755 764 800 865 930 1029 1065 1112 1180 1214 1322 1363 1435 2967 3053 3069", "structure_Å": "C1 0.00 0.00 1.21; C2 -0.72 0.09 2.40; H3 -0.58 0.92 3.09; C4 -1.67 -0.93 2.62; H5 -2.30 -0.97 3.52; C6 -1.79 -1.89 1.60; C7 -2.71 -2.96 1.40; C8 -4.06 -3.18 1.85; H9 -4.85 -2.10 1.24; H10 -4.36 -2.96 2.89; Al(s) -1.46 1.01 -0.03; Ir(s) 1.24 0.76 -0.14; Ir(s) -0.42 -1.65 -0.03; Al(s) -3.13 -1.45 -0.16; Ir(s) -2.10 -4.00 -0.23; Al(s) -4.89 -4.19 0.31; Ir(s) -5.71 -1.53 -0.22"}}, "run_times": ["a search for a fragment's poses with the learned potential PET-MAD (74 atoms): 341 s on 16 vCPUs (Intel Xeon).", "a search for a step's saddles with the learned potential PET-MAD (74 atoms): 522 s on 16 vCPUs (Intel Xeon).", "rev-vdW-DF2 search for a saddle and its ends in our DFT code, with the learned potential PET-MAD choosing the steps, 2 runs (74 atoms): 387 to 1,474 s each on 16 vCPUs (AMD EPYC, Intel Xeon).", "rev-vdW-DF2 relaxation of a slab in our DFT code (64 atoms): 18 s on 16 vCPUs (AMD EPYC).", "rev-vdW-DF2 single point on a slab in our DFT code, with a search for lower electronic states, 3 runs (64 to 74 atoms): 18 to 481 s each on 16 vCPUs (AMD EPYC, Intel Xeon).", "r²SCAN+rVV10 single point on a slab in our DFT code, with a search for lower electronic states, 2 runs (64 to 74 atoms): 67 to 112 s each on 16 vCPUs (AMD EPYC).", "optB88-vdW single point on a slab in our DFT code, with a search for lower electronic states, 2 runs (64 to 74 atoms): 24 to 42 s each on 16 vCPUs (AMD EPYC, Intel Xeon).", "RPBE single point on a slab in our DFT code, with a search for lower electronic states, 2 runs (64 to 74 atoms): 18 to 56 s each on 16 vCPUs (AMD EPYC, Intel Xeon).", "searches for saddles and their ends with a learned potential, and not DFT (74 atoms): 17 s on one shared H100.", "rev-vdW-DF2 force constants of an adsorbate by finite differences in our DFT code, 2 runs (74 atoms): 301 to 563 s each on 16 vCPUs (AMD EPYC, Intel Xeon)."]}